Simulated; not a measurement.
{"formula": "Tl2FeSnF6", "space_group": "Pmmn", "property": "relaxed structure and formation energy", "method": {"name": "r²SCAN+U (U = 2.5 eV on Fe)", "program": "our DFT code", "known_error": "On oxides and halides with a U in our tests, it missed measured formation enthalpies by 0.03 eV per atom and volumes by 1% on average. Its competing phases and elements may have used any of our builds. Put on one zero, their energies agreed within 0.13 meV per atom in nine of ten, but about one magnetic run in fifty ended in another state."}, "notes": ["A learned potential took the relaxation's first steps, and DFT finished it. No distortion of lower symmetry was looked for, except any that an order of spins or orbitals brings, so the crystal may be unstable against one.", "The values with spin–orbit coupling rest on a further run, with no atom moved and the spins started along c. All the others leave it out. In our tests on six compounds, our DFT code and VASP differed by 0.01 eV per atom on average in the coupling's effect on the formation energy.", "The hull is built from a list of measured and predicted phases of these elements, in the same method. Most of those were relaxed by a learned potential and then loosely by DFT, which in a few left the potential's cell as it was.", "The energies of the metals with a U, and of O₂, F₂ and Cl₂, each have a shift that is fitted to measured formation enthalpies.", "In our tests on fluorides of Cr and Co, the method favoured the metal's higher valence by about 0.2 eV per metal atom, which bears on the energy above the hull.", "A label such as F1 counts that element's sites, in the structure's order.", "The formation energy is relative to hcp Tl, Fe's fitted energy, grey Sn and F₂'s fitted energy.", "Our list of phases has no other structure of this formula, so none was compared.", "Its gap is called direct or indirect in the zone of the magnetic cell, which is twice as large as the crystal's primitive cell and folds its bands.", "In our tests on five chlorides and bromides, the gap in r²SCAN with a U was up to 1.5 eV too narrow. We have tested no fluoride, whose gap may be several eV too narrow.", "With spin–orbit coupling a gap in r²SCAN+U is usually too narrow, so it needn't be nearer the real one than the gap without.", "r²SCAN+U can choose the wrong magnetic order, or give one to a crystal that really has none."], "caution": "Some of these results are doubtful; see the notes after them.", "values": {"formation_energy_eV_per_atom": -2.221, "energy_above_hull_meV_per_atom": 62, "band_gap_eV": 1.86, "gap_is_direct": true, "least_direct_gap_eV": 1.86, "density_g_per_cm3": 6.41, "volume_Å3_per_atom": 18.07, "magnetic_order": "antiferromagnetic", "kind_of_order_is_decided_in_this_method": true, "net_moment_μB_per_formula_unit": 0.0, "formation_energy_with_spin_orbit_eV_per_atom": -2.18, "band_gap_with_spin_orbit_eV": 1.71, "dimensions_of_bonding": 2, "is_polar": false, "nearest_neighbours_Å": {"Fe–F": 2.01, "Sn–F": 2.09, "Tl–F": 2.61}, "neighbours": {"Tl": "3 F (2 at 2.61 and 1 at 2.90 Å) [TlF₃, with angles of 73 and 112°; 4 more F at 3.13 to 3.14 Å]", "Fe": "6 F (2 at 2.01, 2 at 2.11 and 2 at 2.12 Å) [FeF₆ octahedron, angles 85 to 95°]", "Sn": "4 F (2 at 2.09 and 2 at 2.23 Å) [SnF₄, all to one side, with angles of 79, 89 and 149°]", "F1": "1 Fe at 2.11 Å, 1 Sn at 2.23 Å (Fe–F–Sn 157°) and 1 Tl at 2.90 Å", "F2": "1 Sn at 2.09 Å and 1 Fe at 2.12 Å (Sn–F–Fe 177°)", "F3": "1 Fe at 2.01 Å and 2 Tl at 2.61 Å"}, "shortest_distances_of_other_pairs_Å": {"Tl–Fe": 3.62, "Tl–Sn": 3.81, "Tl–Tl": 3.85}, "lowest_mixture_of_other_formulas": [{"formula": "TlFeF3", "space_group": "Cmmm", "share_of_atoms": 0.5, "formation_energy_eV_per_atom": -2.315, "structure_is_from": "the Materials Project"}, {"formula": "TlSnF3", "space_group": "Cc", "share_of_atoms": 0.5, "formation_energy_eV_per_atom": -2.252, "structure_is_from": "the Materials Project"}], "energy_above_that_mixture_meV_per_atom": 62}, "structure": {"origin_choice": 2, "cell": {"a": 6.039, "b": 8.486, "c": 7.052}, "sites": [["Tl", "4e", 0.25, 0.5231, 0.2639], ["Fe", "2a", 0.25, 0.25, 0.8148], ["Sn", "2b", 0.25, 0.75, 0.7689], ["F", "4e", 0.25, 0.0032, 0.8535], ["F", "4f", -0.008, 0.25, 0.0185], ["F", "4f", 0.0075, 0.25, 0.6206]], "relaxed_in": "r²SCAN+U (U = 2.5 eV on Fe)", "before_relaxation": {"source": "a calculated one from the Alexandria database", "space_group": "Pmmn", "origin_choice": 2, "cell": {"a": 6.217, "b": 8.973, "c": 6.448}, "sites": [["Tl", "4e", 0.25, 0.5087, 0.2304], ["Fe", "2a", 0.25, 0.25, 0.7664], ["Sn", "2b", 0.25, 0.75, 0.7335], ["F", "4e", 0.25, 0.0111, 0.793], ["F", "4f", 0.0123, 0.25, 0.0019], ["F", "4f", 0.0173, 0.25, 0.5373]]}}, "notes_on_the_results": {"notes": ["The lowest orders that were compared lie within 1 meV per magnetic atom of each other, so in this method the crystal would order only below about 10 K, if at all, unless other pairs of spins couple more strongly.", "The crystal's relaxation moved far from the starting structure.", "Through its 3 F, Tl shares an edge with 1 Tl, and corners with 3 Fe and 1 Sn. Through its 6 F, Fe shares corners with 6 Tl and 4 Sn. Through its 4 F, Sn shares corners with 2 Tl and 4 Fe.", "The strongest bonds, judged by their lengths, form layers, and the shortest contact between those is Sn–F at 3.16 Å.", "Occupations of the d shells' natural orbitals, out of 1 for each spin, with U = 2.5 eV on Fe: Fe, majority 1.00 × 3, 0.99 × 2 and minority 0.99, 0.09, 0.07, 0.03 × 2.", "The electrons with a U may settle in several states, and this is the lowest that a search found in this cell.", "Its band edges weren't searched for again with spin–orbit coupling, so its gap with that may be too wide."]}, "run_times": {"relaxation_and_ground_state": ["The learned potential PET-OMat, first guess at the structure, which DFT may not use (20 atoms): 5 s on 4 vCPUs (AMD EPYC).", "Our DFT code, r²SCAN+U single point, 8 runs (20 atoms): from 8 s (24 k-points, light settings) to 19 s (36 k-points, spin-polarised) on 4 vCPUs (Intel Xeon), summing to 2.1 min.", "Our DFT code, r²SCAN+U single point, 15 runs (spin-polarised, light settings): from 12 s (40 atoms, 16 k-points) to 32 s (40 atoms, 48 k-points) on 16 vCPUs (Intel Xeon), summing to 5.0 min.", "Our DFT code, r²SCAN+U search for the lowest filling of the orbitals, 2 runs (spin-polarised, light settings): 34 s (40 atoms, 4 k-points) and 2.6 min (20 atoms, 8 k-points) on 4 vCPUs (Intel Xeon).", "Our DFT code, r²SCAN+U relaxation, 5 runs (spin-polarised): from 18 s (20 atoms, 24 k-points, 2 steps) to 26 s (40 atoms, 54 k-points, 2 steps) on 16 vCPUs, summing to 1.9 min.", "Our DFT code, r²SCAN+U single point with band energies, 7 runs (40 atoms, spin-polarised): from 32 s (12 k-points, bands at 13 k-points) to 3.1 min (54 k-points, bands at 62 k-points) on 16 vCPUs (Intel Xeon), summing to 11 min.", "Our DFT code, r²SCAN+U+SOC single point with band energies (40 atoms, 12 k-points, bands at 13 k-points): 1.9 min on 16 vCPUs (Intel Xeon).", "Together these used 5.5 vCPU-hours."]}}